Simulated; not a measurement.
{"material": "amorphous SiO₂/largely crystalline HfO₂ with an oxide layer of 50% Po and 50% Y, at 3.6×10¹⁴ cations/cm²", "family": "thinner and thicker dipole layers between amorphous silica and largely crystalline hafnia", "design": {"dopant": "Y", "codopant": "Po", "share": 50, "cations": 4}, "added_cations_1e14_per_cm2": {"Po": 1.81, "Y": 1.81}, "method": "Learned potentials made this structure. NEP89 quenched the two films, and PET-MAD relaxed them, and then, with every mass set to 25 u, melted the middle of the stack at 5000 K, held it at 3200 K for 4.5 ps, cooled it to 1400 K in 9 ps and then to 100 K, and relaxed it. r²SCAN at 500 eV (PAW, Γ point, dipole correction) then relaxed it for up to 12 steps, towards 0.12 eV/Å. Atoms tagged 0 stayed where the potentials put them, and those tagged 2 moved as one body. The undoped stacks' and crystalline oxides' values were calculated beforehand in the DFT code, with the same PAW files. A threshold shift is the vacuum step of a blank, which is the same stack with a layer of HfO₂, less this stack's. The blank's layer has as many cations as this one. What HSE06 adds to the blank is taken from a blank with eight. No cell was tested for whether bonds still join the silica to the hafnia.", "check_against_measurements": "At this dose the method failed its check. With La, Al and Y, mean shifts from the blank were 0.165 V off, where predicting no shift gives 0.166, though the three came out in the measured order. From the stack with no layer, which wasn't the check's zero, they were 0.05 V off. The measured values were interpolated or scaled from other doses, and the other elements and quantities are unchecked at this one. No measured shift was compared for Po. Measured with Y alone, in other stacks: −0.14 V for 0.1 nm of its oxide, and −0.22 V for 0.7 nm (Zheng et al., IEEE Transactions on Electron Devices, 2022).", "limits": "There is no silicon channel, gate metal or fixed charge, and the layer was put at the interface by hand. The potentials have no explicit long-range electrostatics. PET-MAD's energies favour large dipoles more than r²SCAN's do, so it probably exaggerates differences between layers. The slab's free faces can set its gap. The melt's height is fixed by an assumed volume for each oxide, which the added thickness mostly repeats.", "note": "This is one small glass. Its step scatters from glass to glass by 0.6 to 1.2 V, depending on the layer, so only the mean of many is a prediction. A state's shares are as the DFT code divides it among the atoms, and another division would give other shares.", "zero_of_the_shifts": "The blank only adds HfO₂ to HfO₂, which should shift nothing, yet its vacuum step lies 0.21 ± 0.05 V from that of the stack with no layer, for an unknown cause. So the zero of these shifts is unsure by about that much, and those from the blank were mostly more negative than the measured ones.", "threshold_shift_of_all_cells_V": {"mean": -0.517, "standard_error": 0.073, "cells": 127, "mean_from_the_stack_with_no_layer": -0.297}, "r2SCAN": {"vacuum_step_hafnia_less_silica_eV": -1.516, "slab_gap_eV": 4.042, "highest_filled_state_shares": {"Si": 0.02, "O": 0.9, "Hf": 0.01, "Y": 0.0, "Po": 0.06}, "lowest_empty_state_shares": {"Si": 0.04, "O": 0.47, "Hf": 0.01, "Y": 0.01, "Po": 0.47}, "threshold_shift_V": -0.062, "largest_force_left_eV_per_angstrom": 0.067, "dopants": {"Po": {"effective_coordination_number": 3.51, "oxygen_bond_angstrom": 2.061, "share_of_its_oxygens_on_Si": 0.75, "share_of_its_oxygens_on_Hf": 0.5}, "Y": {"effective_coordination_number": 4.32, "oxygen_bond_angstrom": 2.199, "share_of_its_oxygens_on_Si": 0.78, "share_of_its_oxygens_on_Hf": 0.33}}, "Si_O_Si_bridges": 40, "oxygens_on_one_Si": 16, "O_O_bonds": 0}, "structure_from_the_learned_potentials": {"cell_angstrom": [10.5, 10.5, 28.0], "elements": "Si O O O O Si O Si O O O O O O O O Si O O O O Si Si O Si Si Si Si O O O O O O O O O Si O O O Si Si O O O Si O Si Si Si Si O O Si O O O O O O O Si Si O O Si Si O Si O O O O O O O Hf O O O O O O Hf Hf Hf Hf Hf Hf Hf O O Hf Hf Hf Hf Hf Hf Hf Hf Hf Hf O O O O O Hf O O O Hf O O Hf O O O O O O O O O O O O O Hf O O Hf O O O O O Hf O O O O O O Y O Po Po O O O O Y O", "tags": "00000110011001011111111110001000100000011011111001110100100101001111111022111212111212111222212111111221221221112122111222122212221122221112211211111111111", "positions_angstrom": [[9.438, 1.567, 7.389], [3.667, 6.087, 7.548], [10.252, 8.343, 5.768], [7.912, 2.169, 7.542], [0.241, 3.894, 8.67], [0.809, 7.019, 12.359], [8.1, 9.694, 12.594], [0.986, 3.529, 7.297], [6.335, 0.138, 7.303], [5.361, 8.755, 11.406], [3.941, 2.736, 10.565], [3.45, 8.221, 9.072], [4.907, 9.695, 5.412], [1.39, 2.249, 10.524], [9.073, 8.654, 8.268], [1.552, 5.716, 16.142], [0.456, 2.765, 14.605], [5.803, 1.907, 12.211], [9.533, 3.599, 10.605], [1.871, 8.144, 11.804], [4.265, 7.099, 14.829], [5.942, 7.398, 10.813], [9.467, 9.104, 12.073], [4.04, 6.124, 17.158], [9.637, 5.263, 10.437], [6.342, 1.71, 7.659], [2.511, 9.424, 8.482], [1.383, 8.343, 5.972], [0.443, 5.906, 11.214], [2.467, 2.821, 7.419], [5.47, 8.047, 7.352], [5.261, 2.635, 6.842], [6.96, 4.076, 13.246], [9.355, 0.16, 6.608], [1.267, 4.969, 6.623], [10.402, 2.577, 6.533], [9.43, 6.233, 9.008], [3.481, 10.419, 5.823], [10.253, 1.352, 8.783], [1.807, 10.025, 9.794], [5.187, 6.537, 9.64], [2.72, 5.62, 6.302], [5.774, 2.997, 13.61], [6.09, 6.312, 12.023], [6.032, 1.815, 9.294], [7.205, 8.695, 17.124], [3.817, 8.598, 15.198], [7.583, 8.795, 6.023], [6.082, 9.27, 6.488], [5.534, 2.615, 10.622], [0.382, 5.738, 14.986], [8.806, 7.68, 9.472], [2.229, 6.995, 5.538], [0.213, 10.189, 11.971], [9.071, 9.065, 6.679], [2.196, 9.582, 5.253], [8.404, 5.582, 11.45], [1.453, 8.596, 7.578], [3.56, 4.339, 5.635], [7.305, 7.734, 9.988], [3.37, 10.364, 7.464], [9.656, 8.362, 10.649], [4.518, 7.212, 8.361], [3.714, 2.834, 6.322], [2.77, 0.208, 12.136], [0.451, 8.115, 17.475], [0.068, 2.67, 9.753], [6.973, 4.964, 11.882], [4.364, 3.795, 13.574], [1.678, 9.729, 11.384], [6.382, 3.988, 10.713], [3.457, 1.497, 5.392], [0.43, 9.779, 20.72], [3.934, 2.005, 20.928], [2.078, 5.884, 18.758], [7.423, 0.937, 16.996], [5.707, 0.679, 18.773], [7.433, 0.532, 22.309], [9.363, 0.668, 18.585], [7.429, 9.778, 20.722], [5.937, 2.163, 14.963], [5.655, 3.364, 18.945], [2.325, 3.358, 19.045], [5.681, 6.939, 22.74], [7.484, 4.798, 18.568], [3.932, 0.531, 22.308], [9.051, 2.18, 17.259], [7.464, 10.081, 18.559], [2.275, 7.365, 17.372], [2.181, 8.37, 21.205], [9.182, 3.123, 21.224], [9.18, 4.497, 22.694], [2.183, 1.682, 22.744], [8.961, 7.545, 17.067], [5.682, 8.369, 21.204], [0.473, 9.858, 18.607], [2.292, 2.125, 17.3], [5.738, 2.095, 17.119], [5.702, 7.326, 17.577], [3.993, 4.705, 18.653], [3.95, 10.136, 18.598], [7.431, 5.789, 22.319], [3.931, 5.79, 22.319], [5.593, 8.647, 19.107], [9.181, 6.938, 22.74], [5.68, 9.744, 22.672], [1.95, 2.687, 15.272], [2.179, 4.497, 22.693], [5.682, 3.121, 21.225], [2.156, 8.591, 15.369], [7.286, 6.209, 17.053], [2.169, 0.676, 18.876], [0.431, 5.788, 22.318], [4.068, 8.689, 16.939], [3.929, 4.529, 20.74], [0.432, 0.532, 22.308], [9.082, 8.672, 19.035], [3.969, 0.983, 17.012], [10.093, 7.906, 13.034], [0.43, 4.53, 20.738], [5.681, 4.497, 22.693], [7.432, 4.531, 20.738], [2.356, 8.633, 19.022], [0.432, 2.007, 20.929], [9.184, 9.742, 22.673], [2.18, 6.938, 22.738], [4.604, 9.735, 14.443], [3.932, 7.253, 20.923], [0.43, 7.252, 20.921], [9.182, 8.368, 21.205], [5.722, 5.902, 19.024], [9.105, 3.404, 19.104], [2.183, 3.121, 21.225], [9.182, 1.681, 22.746], [7.431, 7.252, 20.922], [7.433, 2.007, 20.93], [0.604, 2.302, 13.069], [10.326, 4.249, 14.705], [0.447, 4.641, 18.673], [5.684, 1.682, 22.747], [2.182, 9.744, 22.673], [9.394, 5.864, 18.353], [3.945, 3.552, 16.922], [3.927, 9.778, 20.72], [7.469, 3.456, 17.071], [5.974, 10.122, 12.858], [9.676, 6.645, 15.44], [0.411, 10.081, 15.024], [2.566, 2.289, 12.164], [1.32, 6.148, 13.659], [9.882, 1.723, 15.326], [0.411, 3.145, 17.342], [9.336, 9.355, 15.915], [3.538, 5.049, 15.156], [1.085, 0.318, 16.802]]}, "structure_after_r2SCAN": {"cell_angstrom": [10.5, 10.5, 28.0], "elements": "Si O O O O Si O Si O O O O O O O O Si O O O O Si Si O Si Si Si Si O O O O O O O O O Si O O O Si Si O O O Si O Si Si Si Si O O Si O O O O O O O Si Si O O Si Si O Si O O O O O O O Hf O O O O O O Hf Hf Hf Hf Hf Hf Hf O O Hf Hf Hf Hf Hf Hf Hf Hf Hf Hf O O O O O Hf O O O Hf O O Hf O O O O O O O O O O O O O Hf O O Hf O O O O O Hf O O O O O O Y O Po Po O O O O Y O", "tags": "00000110011001011111111110001000100000011011111001110100100101001111111022111212111212111222212111111221221221112122111222122212221122221112211211111111111", "positions_angstrom": [[9.438, 1.567, 7.389], [3.667, 6.087, 7.548], [10.252, 8.343, 5.768], [7.912, 2.169, 7.542], [0.241, 3.894, 8.67], [0.985, 6.964, 12.263], [8.245, 9.622, 12.586], [0.986, 3.529, 7.297], [6.335, 0.138, 7.303], [5.403, 8.727, 11.378], [4.079, 2.895, 10.526], [3.45, 8.221, 9.072], [4.907, 9.695, 5.412], [1.501, 2.263, 10.439], [9.073, 8.654, 8.268], [1.886, 5.71, 16.038], [0.74, 2.765, 14.539], [5.955, 1.917, 12.112], [9.624, 3.591, 10.645], [2.025, 8.122, 11.735], [4.508, 7.09, 14.68], [5.985, 7.367, 10.796], [9.61, 9.034, 12.068], [4.416, 6.125, 17.035], [9.737, 5.256, 10.397], [6.342, 1.71, 7.659], [2.511, 9.424, 8.482], [1.383, 8.343, 5.972], [0.592, 5.879, 11.106], [2.467, 2.821, 7.419], [5.47, 8.047, 7.352], [5.261, 2.635, 6.842], [7.145, 4.063, 13.185], [9.355, 0.16, 6.608], [1.267, 4.969, 6.623], [10.402, 2.577, 6.533], [9.43, 6.233, 9.008], [3.481, 10.419, 5.823], [10.253, 1.352, 8.783], [1.835, 10.057, 9.786], [5.204, 6.529, 9.629], [2.72, 5.62, 6.302], [5.981, 2.959, 13.521], [6.179, 6.278, 11.996], [6.075, 1.794, 9.287], [7.571, 8.713, 16.996], [4.096, 8.589, 15.068], [7.583, 8.795, 6.023], [6.082, 9.27, 6.488], [5.656, 2.68, 10.572], [0.693, 5.722, 14.905], [8.842, 7.68, 9.473], [2.229, 6.995, 5.538], [0.349, 10.136, 12.015], [9.071, 9.065, 6.679], [2.196, 9.582, 5.253], [8.548, 5.626, 11.45], [1.453, 8.596, 7.578], [3.56, 4.339, 5.635], [7.344, 7.723, 9.99], [3.37, 10.364, 7.464], [9.738, 8.367, 10.611], [4.518, 7.212, 8.361], [3.714, 2.834, 6.322], [2.9, 0.205, 12.083], [0.831, 8.115, 17.392], [0.12, 2.658, 9.754], [7.125, 4.976, 11.84], [4.561, 3.725, 13.488], [1.804, 9.712, 11.368], [6.568, 4.009, 10.647], [3.457, 1.497, 5.392], [0.831, 9.788, 20.591], [4.336, 2.014, 20.8], [2.464, 5.884, 18.644], [7.802, 0.954, 16.892], [6.09, 0.686, 18.655], [7.834, 0.542, 22.18], [9.761, 0.665, 18.446], [7.83, 9.788, 20.593], [6.215, 2.126, 14.858], [6.039, 3.372, 18.814], [2.716, 3.364, 18.919], [6.082, 6.949, 22.611], [7.87, 4.809, 18.439], [4.334, 0.541, 22.179], [9.418, 2.195, 17.157], [7.846, 10.087, 18.435], [2.64, 7.359, 17.274], [2.582, 8.38, 21.076], [9.583, 3.133, 21.096], [9.581, 4.507, 22.565], [2.584, 1.692, 22.615], [9.333, 7.566, 16.961], [6.083, 8.379, 21.076], [0.868, 9.871, 18.491], [2.673, 2.122, 17.176], [6.11, 2.092, 17.013], [6.077, 7.329, 17.454], [4.378, 4.707, 18.528], [4.334, 10.141, 18.479], [7.832, 5.799, 22.19], [4.332, 5.799, 22.19], [5.973, 8.656, 18.971], [9.582, 6.948, 22.611], [6.081, 9.753, 22.543], [2.261, 2.659, 15.137], [2.58, 4.507, 22.564], [6.084, 3.131, 21.096], [2.439, 8.592, 15.24], [7.669, 6.224, 16.943], [2.559, 0.686, 18.769], [0.832, 5.798, 22.189], [4.411, 8.68, 16.787], [4.331, 4.539, 20.61], [0.834, 0.542, 22.179], [9.458, 8.682, 18.907], [4.348, 0.978, 16.901], [10.264, 7.813, 12.962], [0.832, 4.54, 20.609], [6.082, 4.507, 22.564], [7.833, 4.541, 20.61], [2.761, 8.639, 18.895], [0.833, 2.017, 20.8], [9.586, 9.752, 22.544], [2.581, 6.948, 22.609], [4.851, 9.751, 14.327], [4.333, 7.262, 20.794], [0.832, 7.262, 20.792], [9.583, 8.378, 21.076], [6.105, 5.912, 18.895], [9.489, 3.413, 18.972], [2.585, 3.131, 21.096], [9.584, 1.691, 22.618], [7.832, 7.262, 20.793], [7.835, 2.017, 20.801], [0.806, 2.372, 12.984], [10.6, 4.235, 14.718], [0.834, 4.64, 18.551], [6.086, 1.691, 22.618], [2.584, 9.754, 22.544], [9.783, 5.864, 18.23], [4.301, 3.551, 16.795], [4.328, 9.787, 20.591], [7.841, 3.475, 16.939], [6.155, 10.132, 12.715], [10.016, 6.663, 15.342], [0.792, 10.089, 14.937], [2.708, 2.285, 12.044], [1.564, 6.084, 13.531], [10.214, 1.69, 15.256], [0.799, 3.126, 17.241], [9.736, 9.358, 15.819], [3.851, 5.044, 15.049], [1.501, 0.308, 16.678]]}, "run_times": ["melt and quench of 2 cells with the learned potential PET-MAD, 64 runs (155 atoms): 2,011 to 4,575 s each on 4 vCPUs (AMD EPYC, Intel Xeon).", "r²SCAN relaxation, 128 runs (155 atoms): 317 to 1,698 s each on 16 vCPUs (AMD EPYC, Intel Xeon).", "HSE06 single point, 4 runs (155 atoms): 602 to 861 s each on 16 vCPUs (AMD EPYC)."]}